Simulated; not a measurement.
{"material": "CuSn with Pt on 3 of 10 Cu sites and Zn on 1 of 10 Sn sites", "family": "alloyed compounds of solder joints and wire bonds", "design": {"compound": "CuSn", "pad_additive": "Pt", "pad_percent": 30, "solder_additive": "Zn", "solder_percent": 10}, "formula": "Cu7Pt3Sn9Zn", "started_from": "a structure of the plain compound from a list of calculated crystals, which a learned potential may have relaxed", "space_group_of_that_start": "P6_3/mmc", "method": "r²SCAN, at 0 K, with the cell and atoms relaxed and without spin–orbit coupling", "check_against_measurements": {"summary": "For plain compounds the change of volume passed its check against diffraction, where differences between two missed by 1.6 percentage points (root mean square, 106 crystals), or 2.1 for those of Fe and Co (19). So did an additive's effect on it in alloys without Fe or Co, missing by 0.8 in 10 series. The heat was compared with calorimetry on 52 crystals, and on 11 additions, whose effects it missed by 3.7 kJ for each mole of atoms, against a bar of 2.5, and the energy above rivals is unchecked.", "properties": {"change of volume": {"bar": "missed, with an error in an additive's effect of 1.01 percentage points in alloys with Fe or Co, the only ones that missed, against a bar of 1 and 1.7 for predicting no change", "least_change_taken_as_resolved": "2.2 percentage points"}, "heat of reaction": {"bar": "missed, with an error in a change of 11 kJ for each mole of atoms, against a bar of 8 and 27 for predicting no change", "least_change_taken_as_resolved": "11.1 kJ/mol of atoms"}}}, "warnings": "The compound is in the lowest of the ordered structures that were tried, which isn't always the one that is known, and it may form only when hot or under pressure. Most measured compounds of Cu, Ni, Fe and Co give out more heat than is calculated, so a positive heat needn't mean that one doesn't form. The rivals are the elements and a list of binary compounds, calculated in the same way, with no solid solutions or ternary compounds. Phonons aren't tested.", "volume_change_on_forming_from_the_solid_elements_percent": -3.07, "heat_of_formation_kJ_per_mole_of_atoms": -22.02, "energy_above_its_rivals_kJ_per_mole_of_atoms": 3.19, "rivals_lowest_mixture_by_shares_of_the_atoms": {"Cu": 0.15, "CuSn": 0.3, "CuZn": 0.1, "PtSn2": 0.45}, "largest_move_of_an_atom_on_relaxing_angstrom": 0.12, "largest_strain_of_the_cells_shape_percent": 2.3, "passes_the_test_of_stability": true, "test_of_stability": "On relaxing, no atom moves by over 0.6 Å and the cell's shape strains by at most 12%. The crystal also lies at most 5 kJ for each mole of atoms above its rivals, or, if the compound without additives already lies above its own rivals, at most 5 kJ more than that.", "volume_cubic_angstrom_per_atom": 18.827, "density_g_per_cm3": 9.542, "structure_before_relaxing": {"cell_angstrom": [[6.545, 0.0, 0.0], [0.0, 7.2036, 0.0], [-0.062, -3.6018, 8.0284]], "symbols": ["Cu", "Cu", "Sn", "Sn", "Cu", "Cu", "Sn", "Sn", "Cu", "Pt", "Sn", "Sn", "Pt", "Cu", "Sn", "Sn", "Cu", "Pt", "Zn", "Sn"], "fractional_positions": [[0.2, 0.4, 0.8], [0.5, 0.5, 0.0], [0.55, 0.51667, 0.7], [0.85, 0.28333, 0.9], [0.4, 0.8, 0.6], [0.7, 0.9, 0.8], [0.75, 0.91667, 0.5], [0.05, 0.68333, 0.7], [0.6, 0.2, 0.4], [0.9, 0.3, 0.6], [0.95, 0.31667, 0.3], [0.25, 0.08333, 0.5], [0.0, 0.0, 0.0], [0.3, 0.1, 0.2], [0.35, 0.11667, 0.9], [0.65, 0.88333, 0.1], [0.8, 0.6, 0.2], [0.1, 0.7, 0.4], [0.15, 0.71667, 0.1], [0.45, 0.48333, 0.3]]}, "structure_after_relaxing": {"cell_angstrom": [[6.6171, 0.0086, 0.1017], [0.0094, 7.0965, -0.0058], [0.0573, -3.5547, 8.0227]], "symbols": ["Cu", "Cu", "Sn", "Sn", "Cu", "Cu", "Sn", "Sn", "Cu", "Pt", "Sn", "Sn", "Pt", "Cu", "Sn", "Sn", "Cu", "Pt", "Zn", "Sn"], "fractional_positions": [[0.20606, 0.40891, 0.80941], [0.49211, 0.50474, 0.00498], [0.5438, 0.52503, 0.70605], [0.8585, 0.28796, 0.90379], [0.41124, 0.80702, 0.60187], [0.69471, 0.90717, 0.79638], [0.75418, 0.91329, 0.49222], [0.05606, 0.68583, 0.69974], [0.58755, 0.19991, 0.39705], [0.89404, 0.30491, 0.60248], [0.95254, 0.31096, 0.29853], [0.24477, 0.08483, 0.50179], [0.00302, -0.0093, 0.00099], [0.30881, 0.08435, 0.19861], [0.34924, 0.12287, 0.90466], [0.65202, 0.87523, 0.09562], [0.79637, 0.59571, 0.19376], [0.10466, 0.69545, 0.39302], [0.14018, 0.71567, 0.10273], [0.4501, 0.47947, 0.29629]]}, "additives_sites": "One ordered arrangement, the lowest that the learned potential PET-MAD found on relaxing candidates. It also gave the starting volume.", "run_times": ["search of arrangements with the learned potential PET-MAD, 2 runs (20 atoms): 64 to 66 s each on 16 vCPUs (AMD EPYC, Intel Xeon).", "r²SCAN relaxation of the cell, 3 runs (20 atoms): 432 to 2,969 s each on 16 vCPUs (AMD EPYC, Intel Xeon).", "r²SCAN bands in the DFT code (20 atoms): 171 s on 16 vCPUs (AMD EPYC)."]}